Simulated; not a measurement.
{"formula": "HfN", "space_group": "Fm-3m", "property": "dilute substitutional solute", "of": {"solute": "Ba", "on_the_site_of": "Hf"}, "method": {"name": "r²SCAN supercell, relaxed in a fixed cell and corrected for its strain", "program": "dft", "known_error": "In pure non-magnetic metals, plain r²SCAN missed 22 measured heats of solution by 0.13 eV on average and up to 0.5, 32 changes of volume by 0.6 Å³ and up to 3.8, with transition metals' the worst, and 18 bindings with a vacancy by 0.07 eV and up to 0.2, and all three heats at saturation were 0.3 to 0.7 eV too high; no compound was checked."}, "notes": ["One atom of Ba took the place of one of Hf in a supercell of 54 atoms that repeats every 9.6 Å, and the atoms were relaxed in the fixed cell.", "No site between the atoms was calculated. Each relaxation kept its starting symmetry, so a lower form with less would have been missed. Zero-point motion and the entropy of vibrations are left out.", "The values leave out spin–orbit coupling.", "The remaining notes are on the crystal's structure and ground state.", "A real form can lie above another if it is made at high pressure or temperature. DFT can also misrank two forms, as r²SCAN puts rutile above anatase, and hcp Co above bcc."], "caution": "Some of these results are doubtful; see the notes after them.", "structure": {"cell": {"a": 4.525}, "sites": [["Hf", "4a", 0, 0, 0], ["N", "4b", 0.5, 0.5, 0.5]], "relaxed_in": "r²SCAN", "starting_structure": "a measured one from the Crystallography Open Database"}, "values": {"replaces": "Hf", "heat_of_solution_from_its_element_eV": 3.99, "chemical_potential_of_the_replaced_atom_for_that_heat_from_its_element_eV": -1.16, "heat_of_solution_at_saturation_eV": 3.99, "change_of_volume_Å3_per_solute_atom": 14.7, "strongest_binding_with_a_neighbouring_vacancy_that_is_not_rare_at_that_chemical_potential_eV": -0.07, "that_vacancy_is_of": "Hf"}, "ground_state": {"method": "r²SCAN", "program": "dft", "energy_above_hull_meV_per_atom": 39, "magnetic_order": "none"}, "notes_on_the_results": {"notes": ["Its heat of solution on Hf is 3.99 eV, counted from bcc Ba (space group Im-3m). That is for the growth of the host that favours the solute most, with a chemical potential, counted from the element at 0 K, of −1.16 eV for Hf, in equilibrium with solid Hf₁₁N₁₂ from OQMD. None of the compounds of Ba that were calculated would form first in that growth, so the heat at saturation is the same. The higher that is, the less dissolves there. The other elements' sites weren't calculated, and may be cheaper.", "Relaxing moves the nearest atoms: 6 N by 0.23 Å outwards on average. By the cell's stress and the host's bulk modulus, each atom of Ba would swell the crystal by 14.7 Å³, or 127% of a mean atom's volume. For the fixed cell's strain, 0.20 eV has been taken off its energy there. For so large a misfit, larger cells changed the heats by up to 0.2 eV in our tests. No moment was put on the solute.", "Its binding energy with a vacancy of Hf at 3.20 Å is −0.07 eV, so they repel. There the Ba, which is on Hf, moves 0.13 Å towards the empty site. With other neighbours it is 0.25 eV for N at 2.26 Å. Each is counted from the solute and the vacancy in cells of their own, with every cell corrected for its strain. A lone vacancy takes 0.09 eV on Hf and 0.76 eV on N, in the growth for which the heat of solution is given. A kind that takes over 0.3 eV more than the cheapest is rare, and its binding doesn't count.", "The remaining notes are on the crystal's structure and ground state.", "The crystal lies 39 meV per atom above another structure of this formula, one from OQMD in space group P6_3/mmc."]}, "run_times": {"this_property": ["Choice of a supercell: 3 s on 16 vCPUs (AMD EPYC).", "r²SCAN single point, 3 runs (2 atoms, 18×18×18 k-mesh): 5 to 7 s each on 4 vCPUs (AMD EPYC), summing to 17 s.", "r²SCAN single point, 5 runs (6×6×6 k-mesh): from 28 s to 3.0 min (both of those: 53 atoms) on 16 vCPUs (AMD EPYC), summing to 5.9 min.", "r²SCAN relaxation in a fixed cell, 10 runs (3×3×3 k-mesh): from 15 s (54 atoms, 4 steps) to 59 s (53 atoms, 7 steps) on 16 vCPUs (AMD EPYC), summing to 5.2 min.", "Together these used 3.0 vCPU-hours.", "Its runs, timed or not, include those on the perfect crystal, but not any shared ones behind its elements' energies and its competing phases."]}}